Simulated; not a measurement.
{"formula": "Cs2MgF4", "space_group": "I4/mmm", "property": "elastic stiffness", "method": {"name": "r²SCAN, from the stresses under strains of about 1% with the atoms relaxed, at 0 K", "program": "dft", "known_error": "In our tests of r²SCAN on semiconductors and insulators without moments, the bulk modulus was typically 6% from the measured one (167 crystals), and the shear modulus 4%, mostly too high (57)."}, "notes": ["The constants are the independent ones, in Voigt's notation, with x along a and y in the plane of a and b.", "The first three moduli are a polycrystal's, as Hill's means of Reuss's and Voigt's bounds, and they give the sound speeds and the Debye temperature. The hydrostatic bulk modulus is a single crystal's, in the limit of zero pressure. The minimum conductivity is Cahill's estimate of what vibrations alone would carry in the same solid fully disordered, at high temperature, and isn't the crystal's.", "An elastically stable crystal can still have unstable vibrations.", "The remaining notes are on the crystal's structure and ground state.", "The gap of a halide in r²SCAN is typically 25 to 35% too narrow, by our tests."], "values": {"bulk_modulus_GPa": 37.7, "shear_modulus_GPa": 18.7, "young_modulus_GPa": 48.2, "poisson_ratio": 0.29, "elastically_stable": true, "elastic_constants_GPa": {"C11": 71.7, "C12": 33.8, "C13": 21.0, "C33": 52.5, "C44": 11.9, "C66": 38.9}, "density_g_per_cm3": 4.72, "hydrostatic_bulk_modulus_GPa": 36.8, "bulk_modulus_bounds_GPa": [36.8, 38.6], "shear_modulus_bounds_GPa": [16.9, 20.5], "universal_anisotropy_index": 1.1, "bulk_over_shear_modulus": 2.01, "young_moduli_along_x_y_z_GPa": [53.1, 53.1, 44.1], "linear_compressibilities_along_x_y_z_per_TPa": [6.76, 6.76, 13.6], "longitudinal_sound_speed_km_per_s": 3.64, "transverse_sound_speed_km_per_s": 1.99, "mean_sound_speed_km_per_s": 2.22, "debye_temperature_K": 250, "minimum_lattice_thermal_conductivity_W_per_m_K": 0.61}, "structure": {"cell": {"a": 4.182, "c": 14.724}, "sites": [["Cs", "4e", 0, 0, 0.3498], ["Mg", "2a", 0, 0, 0], ["F", "4c", 0, 0.5, 0], ["F", "4e", 0, 0, 0.1338]], "relaxed_in": "r²SCAN", "starting_structure": "a calculated one, made by putting other elements into a structure from the Materials Project or the Crystallography Open Database and relaxing it with the learned potential PET-OMat"}, "ground_state": {"method": "r²SCAN", "program": "dft", "energy_above_hull_meV_per_atom": 3, "magnetic_order": "none"}, "run_times": {"this_property": ["r²SCAN relaxation in a fixed cell for the elastic constants, 5 runs (7 atoms, 147 k-points, 4 steps): 7 to 25 s each on 4 vCPUs (Intel Xeon), summing to 70 s."]}}